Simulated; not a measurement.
{"formula": "C18H18Br2O10", "space_group": "P-1", "property": "electric field gradients and quadrupole couplings", "method": {"name": "r²SCAN+rVV10", "program": "dft", "known_error": "In our tests on 74 crystals, 83 quadrupole couplings of various elements lay typically 10% from the measured ones, and within 25% four times in five, though small ones can be far off."}, "notes": ["The gradients are for atoms at rest. Vzz is the tensor's principal value of largest size. A coupling is the size of eQVzz/h, for the isotope's tabulated quadrupole moment Q (Stone, IAEA, INDC(NDS)-0833, 2021). A site's number counts its element's sites in the structure's order.", "Our tests had no ²H. Where water or a CH₃, NH₃ or NH₄ group turns, a measured coupling is an average, and can be far smaller.", "The remaining notes are on the crystal's structure and ground state.", "In a crystal of molecules, the gap in r²SCAN+rVV10 was typically 35 to 45% narrower than by G₀W₀ in our tests."], "caution": "Some of these results are doubtful; see the notes after them.", "values": {"sites": {"C1": {"Vzz_1e21_V_per_m2": -3.3, "asymmetry": 0.34}, "C2": {"Vzz_1e21_V_per_m2": 0.96, "asymmetry": 0.29}, "C3": {"Vzz_1e21_V_per_m2": 3.51, "asymmetry": 0.41}, "C4": {"Vzz_1e21_V_per_m2": -3.49, "asymmetry": 0.32}, "C5": {"Vzz_1e21_V_per_m2": 3.35, "asymmetry": 0.95}, "C6": {"Vzz_1e21_V_per_m2": 4.14, "asymmetry": 0.21}, "C7": {"Vzz_1e21_V_per_m2": 3.95, "asymmetry": 0.15}, "C8": {"Vzz_1e21_V_per_m2": 3.12, "asymmetry": 0.22}, "C9": {"Vzz_1e21_V_per_m2": -0.55, "asymmetry": 0.45}, "H1": {"Vzz_1e21_V_per_m2": 2.56, "asymmetry": 0.16, "isotope": "2H", "quadrupole_coupling_size_MHz": 0.177, "highest_NQR_line_MHz": 0.14}, "H2": {"Vzz_1e21_V_per_m2": 2.9, "asymmetry": 0.08, "isotope": "2H", "quadrupole_coupling_size_MHz": 0.201, "highest_NQR_line_MHz": 0.155}, "H3": {"Vzz_1e21_V_per_m2": 2.59, "asymmetry": 0.07, "isotope": "2H", "quadrupole_coupling_size_MHz": 0.179, "highest_NQR_line_MHz": 0.137}, "H4": {"Vzz_1e21_V_per_m2": 3.26, "asymmetry": 0.13, "isotope": "2H", "quadrupole_coupling_size_MHz": 0.226, "highest_NQR_line_MHz": 0.177}, "H5": {"Vzz_1e21_V_per_m2": 2.73, "asymmetry": 0.07, "isotope": "2H", "quadrupole_coupling_size_MHz": 0.188, "highest_NQR_line_MHz": 0.145}, "H6": {"Vzz_1e21_V_per_m2": 2.63, "asymmetry": 0.07, "isotope": "2H", "quadrupole_coupling_size_MHz": 0.181, "highest_NQR_line_MHz": 0.139}, "H7": {"Vzz_1e21_V_per_m2": 2.75, "asymmetry": 0.08, "isotope": "2H", "quadrupole_coupling_size_MHz": 0.19, "highest_NQR_line_MHz": 0.146}, "H8": {"Vzz_1e21_V_per_m2": 2.94, "asymmetry": 0.19, "isotope": "2H", "quadrupole_coupling_size_MHz": 0.203, "highest_NQR_line_MHz": 0.162}, "H9": {"Vzz_1e21_V_per_m2": 2.84, "asymmetry": 0.06, "isotope": "2H", "quadrupole_coupling_size_MHz": 0.196, "highest_NQR_line_MHz": 0.15}, "O1": {"Vzz_1e21_V_per_m2": 13.0, "asymmetry": 0.31, "isotope": "17O", "quadrupole_coupling_size_MHz": 8.05, "highest_NQR_line_MHz": 2.37}, "O2": {"Vzz_1e21_V_per_m2": 14.7, "asymmetry": 0.5, "isotope": "17O", "quadrupole_coupling_size_MHz": 9.09, "highest_NQR_line_MHz": 2.61}, "O3": {"Vzz_1e21_V_per_m2": 13.9, "asymmetry": 0.57, "isotope": "17O", "quadrupole_coupling_size_MHz": 8.62, "highest_NQR_line_MHz": 2.45}, "O4": {"Vzz_1e21_V_per_m2": -11.2, "asymmetry": 0.82, "isotope": "17O", "quadrupole_coupling_size_MHz": 6.95, "highest_NQR_line_MHz": 1.89}, "O5": {"Vzz_1e21_V_per_m2": -19.0, "asymmetry": 0.79, "isotope": "17O", "quadrupole_coupling_size_MHz": 11.8, "highest_NQR_line_MHz": 3.23}, "Br": {"Vzz_1e21_V_per_m2": 75.1, "asymmetry": 0.03, "Vzz_axis": "towards a neighbouring C", "isotope": "79Br", "quadrupole_coupling_size_MHz": 560, "highest_NQR_line_MHz": 280}}}, "structure": {"cell": {"a": 4.226, "b": 10.176, "c": 11.984, "alpha": 110.01, "beta": 97.43, "gamma": 97.27}, "sites": [["C", "2i", -0.0061, 0.1798, 0.1849], ["C", "2i", 0.0263, 0.0382, 0.157], ["C", "2i", 0.1895, 0.2841, 0.2902], ["C", "2i", 0.2448, -0.0005, 0.2312], ["C", "2i", 0.3205, 0.935, 0.5888], ["C", "2i", 0.3512, 0.3605, 0.977], ["C", "2i", 0.407, 0.4154, 0.8777], ["C", "2i", 0.4102, 0.2474, 0.3635], ["C", "2i", 0.4434, 0.1049, 0.3362], ["H", "2i", -0.0203, 0.8745, 0.4535], ["H", "2i", 0.1242, 0.0413, 0.9238], ["H", "2i", 0.1112, 0.3735, 0.9997], ["H", "2i", 0.2354, 0.6902, 0.8662], ["H", "2i", 0.2145, 0.3631, 0.7984], ["H", "2i", 0.3578, 0.6031, 0.1479], ["H", "2i", 0.3725, 0.249, 0.9497], ["H", "2i", 0.4315, 0.8566, 0.2643], ["H", "2i", 0.4406, 0.6716, 0.5564], ["O", "2i", 0.1398, 0.8324, 0.4939], ["O", "2i", 0.2242, 0.792, 0.8899], ["O", "2i", 0.2609, 0.8613, 0.2014], ["O", "2i", 0.2883, 0.0623, 0.613], ["O", "2i", 0.4043, 0.5643, 0.9173], ["Br", "2i", 0.1355, 0.4762, 0.3322]], "relaxed_in": "r²SCAN+rVV10", "starting_structure": "a measured one from the Crystallography Open Database"}, "ground_state": {"method": "r²SCAN+rVV10", "program": "dft", "energy_above_hull_meV_per_atom": 218, "magnetic_order": "none"}, "notes_on_the_results": {"notes": ["By Löwdin's projections, Br's p orbital along the axis of Vzz holds 1.20 electrons, and the two across it 1.94 each on average. These counts move charge from anions to cations, so they compare only between sites with like neighbours, and to about 0.03 electron. In our tests such counts followed large changes of a gradient, but not always those of about 10%.", "Where the asymmetry is near 1, Vzz's sign and axis say little.", "The remaining notes are on the crystal's structure and ground state.", "Its volume ends 6% smaller than in the measured structure from which it began. The calculation leaves out thermal and zero-point expansion."]}, "run_times": {"this_property": ["r²SCAN+rVV10 single point with electric field gradients (48 atoms, 96 k-points): 17 s on 16 vCPUs (Intel Xeon).", "r²SCAN+rVV10 single point (48 atoms, 96 k-points): 38 s on 16 vCPUs (Intel Xeon).", "Together these used 15 vCPU-minutes."]}}